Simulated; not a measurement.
{"formula": "TlPb2AlF8", "space_group": "P-1", "property": "spin–orbit splittings at the band edges", "method": {"name": "r²SCAN with spin–orbit coupling", "program": "dft", "known_error": "In our tests on 11 semiconductors with no atom heavier than tellurium, r²SCAN's split-off energies were typically 5% under the measured ones (in Carrier and Wei, arXiv:cond-mat/0403409), while its gaps are usually too narrow, and its spin splittings have had only one test against measurement (Sakano et al., arXiv:1205.3005)."}, "notes": ["The bands, and so the gap, were made self-consistent with spin–orbit coupling, with no atom moved.", "The crystal has an inversion, which with time reversal keeps every level twofold, so no band's spins are split.", "Coordinates of k are in the reciprocal axes of the conventional cell.", "The remaining notes are on the crystal's structure and ground state.", "Without spin–orbit coupling, the gap in r²SCAN of a halide of Tl or Pb is typically about 10% too narrow.", "With spin–orbit coupling a gap in r²SCAN is usually too narrow, so it needn't be nearer the real one than the gap without."], "caution": "The crystal's structure or ground state is in some doubt; see the notes after the results.", "structure": {"cell": {"a": 5.086, "b": 5.494, "c": 7.401, "alpha": 98.91, "beta": 112.09, "gamma": 85.42}, "sites": [["Tl", "1a", 0, 0, 0], ["Pb", "2i", 0.4281, 0.4869, 0.7238], ["Al", "1b", 0, 0, 0.5], ["F", "2i", 0.0729, 0.259, 0.4036], ["F", "2i", 0.3087, 0.0789, 0.7288], ["F", "2i", 0.2191, 0.7995, 0.3954], ["F", "2i", 0.2325, 0.5548, -0.0387]], "relaxed_in": "r²SCAN", "starting_structure": "a calculated one from the Alexandria database"}, "values": {"r²SCAN_gap_without_the_coupling_eV": 4.6, "r²SCAN_gap_with_the_coupling_eV": 4.33, "valence_top_at": "near k = (0.08, −0.33, 0.08)", "conduction_bottom_at": "zone-boundary point k = (0, 0.5, −0.5)", "valence_spin_splitting_meV": 0, "valence_spin_splitting_coefficient_α_eV_Å": 0, "conduction_spin_splitting_meV": 0, "conduction_spin_splitting_coefficient_α_eV_Å": 0}, "ground_state": {"method": "r²SCAN", "program": "dft", "energy_above_hull_meV_per_atom": 44, "magnetic_order": "none"}, "notes_on_the_results": {"notes": ["Without the coupling, neither edge is a threefold level that lies clear of the other bands, so no split-off energy is given.", "The remaining notes are on the crystal's structure and ground state.", "The crystal's relaxation moved far from the starting structure."]}, "run_times": {"this_property": ["r²SCAN+SOC single point with band energies (12 atoms, 60 k-points, with a search for the band edges over many further k-points): 15 s on 16 vCPUs (Intel Xeon)."]}}